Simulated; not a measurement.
{"material": "amorphous Ge₂₆As₁₅Se₅₉", "nominal_atomic_percent": {"As": 15.0, "Ge": 26.0, "Se": 59.0}, "how_its_cells_were_made": "A learned potential (a NEP) cooled 6 melts of about 100 atoms (starting temperature 1200 K) at 0.7 K/ps, under 0.3 GPa, and another, PET-MAD, annealed them. VASP, in r²SCAN+rVV10 without spin, then relaxed each glass's atoms and volume at 0 K. The melts were cooled under a load, which was chosen to bring six trial glasses near their measured densities. So fast a quench leaves more disorder than a real glass has, and the composition may really crystallise or unmix.", "cell": "Number 6 of 6. One cell's values scatter about the glass's.", "atoms_in_the_cell": {"As": 16, "Ge": 27, "Se": 61}, "structure": {"method": "A learned potential's quench, last relaxed in r²SCAN+rVV10 by our DFT code.", "cubic_cell_side_angstrom": 14.648, "positions_angstrom": {"As": [[12.32, 13.42, 5.54], [5.44, 13.7, 0.06], [13.85, 11.08, 2.63], [8.49, 13.41, 13.55], [13.97, 8.41, 4.34], [4.47, 3.64, 5.41], [10.37, 5.36, 13.24], [5.08, 7.96, 6.86], [11.66, 11.01, 5.54], [5.55, 13.45, 10.97], [12.81, 5.49, 2.6], [1.35, 13.16, 10.69], [4.21, 11.62, 2.47], [8.05, 11.34, 1.75], [5.85, 11.32, 0.65], [10.14, 2.91, 2.23]], "Ge": [[3.36, 8.01, 13.33], [4.61, 4.75, 12.87], [10.01, 0.44, 14.49], [0.91, 3.57, 6.21], [11.93, 8.55, 10.41], [14.54, 0.36, 7.77], [7.88, 14.35, 11.35], [3.08, 1.61, 12.19], [2.77, 0.02, 5.51], [11.75, 4.74, 9.94], [8.04, 4.04, 4.5], [2.04, 6.9, 5.25], [1.1, 10.3, 12.1], [8.74, 3.19, 7.35], [5.62, 13.35, 3.51], [12.13, 6.9, 13.71], [0.43, 8.04, 11.52], [7.73, 8.96, 2.22], [14.19, 13.22, 3.88], [6.33, 2.57, 10.09], [0.63, 3.15, 9.76], [6.57, 7.18, 14.62], [0.77, 7.33, 0.93], [7.35, 10.21, 5.4], [9.76, 11.67, 10.81], [12.75, 14.04, 0.91], [6.76, 10.62, 8.98]], "Se": [[5.46, 8.66, 9.14], [8.55, 10.44, 7.41], [14.07, 8.34, 9.42], [7.8, 12.24, 4.05], [1.83, 12.77, 4.44], [5.56, 8.02, 1.99], [7.68, 10.58, 11.16], [2.54, 2.26, 4.53], [11.82, 3.88, 12.17], [14.44, 6.32, 5.6], [13.87, 1.74, 6.04], [10.59, 14.04, 1.92], [9.16, 5.08, 2.68], [3.68, 5.56, 4.16], [12.05, 9.14, 12.69], [6.61, 4.88, 14.39], [5.56, 4.67, 10.34], [10.54, 6.79, 9.62], [2.76, 7.78, 7.33], [12.26, 3.56, 1.32], [12.24, 0.61, 13.6], [5.01, 10.08, 5.6], [13.95, 4.93, 8.96], [2.03, 14.24, 12.8], [10.26, 3.02, 9.11], [2.62, 11.1, 10.45], [2.19, 14.35, 7.77], [1.65, 3.49, 11.88], [14.24, 0.44, 2.42], [8.77, 8.06, 0.3], [5.63, 8.27, 12.74], [11.52, 10.72, 3.19], [13.63, 11.87, 0.43], [9.37, 2.21, 5.25], [4.47, 2.4, 13.84], [10.26, 11.85, 13.13], [2.37, 3.27, 8.2], [6.48, 0.22, 1.9], [13.82, 10.02, 6.11], [7.83, 1.99, 11.82], [9.51, 13.75, 9.74], [2.34, 10.04, 14.13], [5.65, 12.71, 8.67], [7.0, 1.7, 7.99], [3.06, 6.43, 0.39], [3.26, 13.35, 1.09], [5.13, 14.37, 5.59], [2.65, 7.3, 11.16], [8.9, 2.49, 0.17], [13.26, 13.03, 7.7], [5.95, 3.31, 3.57], [1.65, 8.65, 3.67], [0.42, 5.1, 1.9], [12.19, 7.54, 1.37], [14.03, 1.13, 9.95], [8.6, 8.48, 4.39], [4.45, 0.88, 10.19], [14.42, 6.32, 13.06], [11.3, 10.61, 9.39], [7.83, 5.25, 6.54], [14.16, 12.04, 11.79]]}}, "density": {"method": "The volume that VASP's r²SCAN+rVV10 gave after the learned potential's quench.", "known_error": "It was about 4% under the measured density in 32 chalcogenide glasses and films.", "g_per_cm3": 4.21}, "thermal_conductivity": {"method": "Calculated by the harmonic theory of Allen and Feldman, in r²SCAN+rVV10 without spin, by our plane-wave PAW DFT code. That relaxed the cell's atoms again at its volume, to 0.003 eV/Å, and found its force constants by perturbation theory, at 300 eV and Γ. They were interpolated to 4×4×4 wavevectors, with the long-ranged forces of the Born charges. A mode's diffusivity sums its couplings to the others by the heat flux, and we gave that sum's delta function a Gaussian's standard deviation of 0.4 meV, which is four spacings of the lower half of the modes. The modes have Bose–Einstein statistics, and the structure is frozen at every temperature. Anharmonicity, the long free paths of sound waves, any electrons' heat and a film's interfaces are left out.", "known_error": "It usually reads low, and it failed its check on changes. For about 35 chalcogenide glasses and films at room temperature, it gave a median of about 0.75 of the measured value, and 0.6 to 1.15 for eight in ten. Most bulk selenides read about 0.7, as did Ge₂Sb₂Te₅, the best-measured film, while one laboratory's films and two Te-rich glasses mostly read high. It followed the changes among bulk Ge–Ga–Se glasses, but among like tellurides it did worse than assuming none. Other temperatures are unchecked, and many such glasses soften or crystallise below 600 K.", "at_300_k_w_per_m_k": 0.147, "along_x_y_and_z_at_300_k_w_per_m_k": [0.133, 0.155, 0.152], "by_temperature_w_per_m_k": {"100 K": 0.129, "150 K": 0.139, "200 K": 0.143, "250 K": 0.145, "300 K": 0.147, "400 K": 0.148, "500 K": 0.149, "600 K": 0.149}}, "dielectric_response": {"method": "Perturbation theory in r²SCAN+rVV10 by our DFT code, on one shifted k-point, with the ions' part from the harmonic modes at Γ. One soft mode can dominate that part in a cell.", "known_error": "These weren't checked against measurements, and defect levels in a quenched cell's gap can inflate them. In 99 chalcogenide cells the electronic constant was a median 6% above that of a method in VASP, and the static one 9%. In this cell, the program warned that the k-points may be too few for this response.", "electronic_dielectric_constant": 7.39, "static_dielectric_constant": 10.2, "mean_born_charges_e": {"As": 0.9, "Ge": 2.34, "Se": -1.27}}, "run_times": ["r²SCAN+rVV10 relaxation, perturbation theory with a field and Allen–Feldman sums in our DFT code (104 atoms): 1,251 s on 16 vCPUs (AMD EPYC)."]}